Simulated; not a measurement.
{"material": "amorphous Ge₅₈Si₄₂ oxide", "family": "optical oxide films and glasses", "design": {"base": "Si", "second": "Ge", "second_percent": 58, "third": null, "third_percent": 0, "fourth": null, "fourth_percent": 0}, "nominal_atomic_percent": {"Ge": 19.33, "O": 66.67, "Si": 14.0}, "method": "The learned potential PET-MAD-S 1.6 cooled 6 melts of about 100 atoms (starting temperature 3900 to 4400 K) at 85 to 96 K/ps, with its pressure corrected to DFT's, to 45% of their starting temperature, and then to 300 K in a few ps. r²SCAN+rVV10 then relaxed each glass's atoms and volume at 0 K. Springs kept the hot anions from pairing. So fast a quench leaves more disorder than a real glass has, and the composition may really crystallise or unmix. VASP then calculated the cells in r²SCAN+rVV10 at one k-point, without spin. A cell counts as relaxed if no force is over 0.15 eV/Å. A learned potential proposes how the ions follow a strain or a field, and directions in which it slides are pinned. That can leave one cell's modulus a fifth too high. The moduli are Voigt's averages, an upper bound. Neighbours are counted within 1.32 times the cation's usual distance to its three nearest anions, and their means are over the cations. The mean bond length averages each kind of bond's median. The formation energy is from the elements' crystals and molecules, whose runs had their own cutoff and k-meshes, with no correction. The electrons' responses are plain r²SCAN's. The spectrum is of independent electrons on a finer mesh, with the empty bands raised by HSE06's shift. Tauc's line is fitted where α is 30,000 to 200,000 per cm, and no gap is given where it ends well below the cells' lowest transitions. The index is at 633 nm, from ε∞ in a finite field, with that spectrum's dispersion.", "check_against_measurements": {"summary": "Against measurements on dense films and bulk glasses of oxides and oxynitrides, this method's mean error, and its root-mean-square error in a change, were: density 1% low and 5% (45 cases); Young's modulus 18% low and 21% (29 cases); index 1% high and 3% (34 cases); dielectric constant κ 3% low and 37% (76 cases); Tauc gap 13% low and 23% (31 cases, and 1 with no value). Over amorphous materials of all sorts, they were 1% high and 2% for 50 bond lengths, and 1% high and 13% for 53 coordination numbers. No formation energy or thermal conductivity was compared.", "properties": {"density": {"bar": "met", "least_change_taken_as_resolved": "12%"}, "Young's modulus": {"bar": "missed, with an error in a change of 21% (23% among films), against a bar of 11% and 64% for predicting no change", "least_change_taken_as_resolved": "26%"}, "refractive index": {"bar": "missed, with an error in a change of 4.1% among films, against a bar of 3.5% and 19% for predicting no change", "least_change_taken_as_resolved": "7%"}, "dielectric constant κ": {"bar": "missed, with an error in a change of 37% (45% among films), against a bar of 15% and 90% for predicting no change", "least_change_taken_as_resolved": "57%"}, "Tauc gap": {"bar": "missed, with an error in a change of 23%, against a bar of 9% and 39% for predicting no change", "least_change_taken_as_resolved": "26%"}, "mean bond length": {"bar": "missed, with an error in a change of 2.7% among films, against a bar of 2% and 22% for predicting no change", "least_change_taken_as_resolved": "4%"}, "mean coordination number": {"bar": "missed, with an error in a change of 13% (15% among films), against a bar of 10% and 69% for predicting no change", "least_change_taken_as_resolved": "17%"}}}, "density_g_per_cm3": {"mean": 3.079, "standard_error": 0.044, "cells": 6}, "youngs_modulus_gpa": {"mean": 53.086, "standard_error": 1.624, "cells": 6}, "refractive_index": {"mean": 1.566, "standard_error": 0.011, "cells": 4}, "static_dielectric_constant": {"mean": 4.783, "standard_error": 0.096, "cells": 4}, "tauc_gap_ev": {"mean": 5.243, "standard_error": 0.112, "cells": 4}, "mean_coordination": {"mean": 4.025, "standard_error": 0.012, "cells": 6}, "mean_bond_length_angstrom": {"mean": 1.695, "standard_error": 0.001, "cells": 6}, "formation_energy_ev_per_atom": {"mean": -2.237, "standard_error": 0.006, "cells": 6}, "reuss_lower_bound_on_youngs_modulus_gpa": 46.603, "neighbours": {"Ge": {"O": {"number": 4.043, "median_distance_angstrom": 1.748}}, "O": {"Ge": {"number": 1.172, "median_distance_angstrom": 1.748}, "Si": {"number": 0.84, "median_distance_angstrom": 1.621}}, "Si": {"O": {"number": 4.0, "median_distance_angstrom": 1.621}}}, "spectrum": {"note": "Near and below the gap it includes the defect states that so fast a quench leaves.", "photon_energy_ev": [4.2, 4.7, 5.2, 5.7, 6.2, 6.7, 7.2, 7.7, 8.2], "epsilon_2": [0.001, 0.004, 0.016, 0.048, 0.196, 0.494, 0.741, 0.927, 1.071]}, "notes_on_the_results": {"remarks": ["HSE06's highest filled and lowest empty levels at Γ, which may be a defect's, lie 5.45, 3.68, 5.12, 5.55 eV apart in the cells. It puts the six levels on each side of the gap 1.35 eV further apart, on average, than r²SCAN does.", "Tauc's line is fitted to the cells' mean r²SCAN spectrum of independent electrons, raised by that much, where α is 30,000 to 200,000 cm⁻¹. α first reaches 10,000 cm⁻¹ at 5.80 eV and 100,000 cm⁻¹ at 6.80 eV.", "The cells' own indices are 1.569, 1.548, 1.595, 1.552, and those cells' mean density is 3.119 g/cm³."]}, "run_times": ["melt and quench on the learned potential PET-MAD-S 1.6 (with VASP's single points, to correct its pressure), 6 runs (99 to 102 atoms): 6,990 to 15,015 s each on 4 vCPUs (AMD EPYC).", "r²SCAN+rVV10 relaxation in VASP, 6 runs (99 to 102 atoms): 698 to 1,632 s each on 16 vCPUs (AMD EPYC, Intel Xeon).", "r²SCAN response to a field in VASP, 4 runs (99 to 102 atoms): 1,025 to 2,752 s each on 16 vCPUs (AMD EPYC, Intel Xeon).", "r²SCAN response to a field in VASP (again, by damped steps, as the Born charges had missed their sum rule), 2 runs (99 atoms): 3,460 to 3,635 s each on 16 vCPUs (AMD EPYC).", "r²SCAN+rVV10 force constants in VASP, 4 runs (99 to 102 atoms): 1,392 to 1,603 s each on 16 vCPUs (AMD EPYC, Intel Xeon).", "r²SCAN+rVV10 elastic constants in VASP, 6 runs (99 to 102 atoms): 1,878 to 2,564 s each on 16 vCPUs (AMD EPYC, Intel Xeon).", "HSE06 levels in VASP, 4 runs (99 to 102 atoms): 258 to 309 s each on 16 vCPUs (AMD EPYC, Intel Xeon).", "r²SCAN optical spectrum in VASP, 4 runs (99 to 102 atoms): 527 to 1,019 s each on 16 vCPUs (Intel Xeon)."]}